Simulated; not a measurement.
{"formula": "Li2FeCr(PO4)2", "space_group": "P2_1/m", "property": "a calculation that gave no result", "of": {"calculation": "magnetocrystalline anisotropy", "settings": {"functional": "r2SCAN", "self-consistent": false}}, "method": {"name": "magnetocrystalline anisotropy, for the crystal as relaxed in r²SCAN+U (U = 2.5 eV on Fe and 1 eV on Cr)", "program": "dft"}, "notes": ["The remaining notes are on the crystal's structure and ground state.", "In our tests on oxides, the gap in r²SCAN with a U missed measured ones by 0.5 eV on average, and was about as often too wide as too narrow.", "r²SCAN+U can choose the wrong magnetic order, or give one to a crystal that really has none."], "caution": "The crystal's structure or ground state is in some doubt; see the notes after the results.", "structure": {"cell": {"a": 4.71, "b": 5.876, "c": 10.687, "beta": 91.84}, "sites": [["Li", "2a", 0, 0, 0], ["Li", "2d", 0.5, 0, 0.5], ["Fe", "2e", 0.014, 0.25, 0.7204], ["Cr", "2e", 0.5161, 0.25, 0.2255], ["P", "2e", 0.5844, 0.25, 0.9005], ["P", "2e", 0.9232, 0.25, 0.4132], ["O", "2e", 0.2429, 0.25, 0.4194], ["O", "2e", 0.2602, 0.25, 0.8974], ["O", "2e", 0.7188, 0.25, 0.0329], ["O", "2e", 0.7878, 0.25, 0.5422], ["O", "4f", 0.2106, 0.5452, 0.6626], ["O", "4f", 0.2887, 0.54, 0.1688]], "relaxed_in": "r²SCAN+U (U = 2.5 eV on Fe and 1 eV on Cr)", "starting_structure": "a calculated one from the Materials Project"}, "ground_state": {"method": "r²SCAN+U", "program": "dft", "energy_above_hull_meV_per_atom": 43, "magnetic_order": "antiferromagnetic"}, "notes_on_the_results": {"notes": ["The anisotropy is not settled, since the spins' response to spin–orbit coupling comes out unstable. An unstable response may be the method's fault, or the calculated collinear order may be no minimum.", "The remaining notes are on the crystal's structure and ground state.", "The lowest calculated mixture of competing phases rests on the fitted energy of Fe, with which that metal's compounds are usually off by 0.1 eV for each of its atoms, and seldom by over 0.3. Alloys and other metal-rich compounds of Fe are left out in r²SCAN+U, and one of them might lower the mixture."]}, "run_times": {"this_calculation": ["r²SCAN single point with force-theorem magnetic anisotropy, stopped by an error, 3 runs (28 atoms, 36 k-points, spin-polarised): 2.4 to 2.7 min each on 16 vCPUs (Intel Xeon), summing to 7.6 min."]}}